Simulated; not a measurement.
{"step": "SiCl2F* → SiClF* + Cl*", "face": "TaSi₂(10-12)", "about": "Part of a network of reactions for the thermal atomic layer deposition of TaSi2 on itself. The slab was cut from the crystal at rev-vdW-DF2's lattice (a = 4.800, c = 6.586 Å), and is 7.6 Å thick, with its lowest 52% of atoms held and Si outermost. In rev-vdW-DF2 it had the lowest surface energy of 24 endings of 6 low-index faces that aren't polar, each in its smallest cell, at chemical potentials midway between those of the film's equilibria with its two neighbouring solids. In rev-vdW-DF2's tests of this slab with Cl, CO and an adatom, a finer k-mesh than the energies' moved an energy of adsorption by up to 0.009 eV (0.6%), a wider cell (where the site was the same) by 0.01 eV (0.7%), and more held layers by 0.06 eV (3.8%), where the percentages are of those energies' mean size.", "method": "Plane-wave PAW DFT in our DFT code. rev-vdW-DF2 made the structures and vibrations, from starts that learned potentials proposed, and r²SCAN+rVV10, optB88-vdW and RPBE are single points on those structures. optB88-vdW is close kin to rev-vdW-DF2, so their agreement shows little, and RPBE has no dispersion, so it binds large fragments too weakly. A star marks what is adsorbed. Each fragment is alone in its cell on a clean face, where a film that grows is crowded and rough. Energies are electronic, with no zero-point energy unless they say so. The slab is Ta27Si60, with its lowest 45 atoms held, in a cell of 1.53 nm² by 22.5 Å, with a dipole correction. Its k-mesh is 2×2 shifted for structures and 3×3 shifted for energies, which are extrapolated from a Gaussian smearing of 0.2 eV. Each energy had a search for lower electronic states. rev-vdW-DF2's also tested for a magnet, and the other methods have spin only where it found one. Wavenumbers are with the slab held still, so by the reduced mass the stretch of a bond to one of its atoms is too low, by up to about half where that atom is much the lighter. Reactants and products are each at their lowest found, and apart, from runs that aren't among those timed here. Atoms count as bonded within 1.22 times the sum of their covalent radii plus 0.1 Å, and hollows of different stacking aren't told apart.", "search": "The learned potential PET-MAD began 18 scans and 40 guesses with the bonds half made, and refined the lowest, which it also tried at 24 other places. Another learned potential climbed from 32 copies of the lowest tops. DFT tried 4 of the lowest paths, and a lower one may exist. Moves between sites and conformers are taken to be faster than the step. One calculator jumped between all these structures, which is the likely cause of any warning on its trajectory's energy.", "known_errors": ["Against 15 barriers of small molecules on Ru, Rh, Ir and NiAl, derived from measurements (three are those of functionals that match molecular beams, one of them RPBE), the mean absolute error was 0.41 eV (46% of the mean size) in rev-vdW-DF2, 0.50 (55%) in r²SCAN+rVV10, 0.35 (39%) in optB88-vdW and 0.16 (18%) in RPBE. On average rev-vdW-DF2 put the 7 from the gas 0.56 eV (77%) too low, the 5 splittings on the surface 0.29 eV (31%) too low and the 3 recombinations 0.28 eV (22%) too high. In rev-vdW-DF2, 29 differences between them of over 0.2 eV (0.87 on average) were 58% off, and 86% had the right sign. So rev-vdW-DF2 missed our pass mark (0.2 eV and 25%, with differences under 50% off and 85% right in sign). RPBE met it. Trends between faces are barely tested. No measured case had a halogen, a precursor or a large ligand, or was on Mo or a silicide.", "A random 162 steps were searched again on PET-MAD alone, about three times as hard and from another seed. In rev-vdW-DF2 its top was over 0.1 eV lower (about 14% of a typical barrier) in 24, and that much higher in 11. Only 10 of the lower ones were converged saddles that lead to the products, and those were at most 0.5 eV lower.", "As a test of the program alone, VASP made r²SCAN+rVV10 single points on the same structures for 1099 steps of smaller fragments without spin. Its barriers differed from our DFT code's by a mean 0.004 eV (0.6% of their mean size), and by at most 0.03."], "outcome": "The top is a saddle that was converged on DFT's forces, with a negative curvature along its mode. DFT relaxations from its two sides gave the structures before and after it. Those could stop at 0.05 eV/Å, so either may be a shelf and no true minimum.", "top_above_the_reactants_eV": {"rev-vdW-DF2": 0.17, "r²SCAN+rVV10": 0.2, "optB88-vdW": 0.2, "RPBE": 0.29, "range": "0.12 eV, 56% of their mean size (0.03 eV without RPBE)"}, "reaction_energy_eV": {"rev-vdW-DF2": -0.19, "r²SCAN+rVV10": -0.24, "optB88-vdW": -0.13, "RPBE": -0.09, "range": "0.15 eV, 92% of their mean size (0.11 eV without RPBE)", "signs": "agree"}, "rates": {"about": "By transition-state theory, at kT/h over the highest in free energy of the top and the two sides, with no tunnelling, diffusion or count of equivalent paths. Where two fragments meet, a constant is per site, and is to be multiplied by both coverages. The adsorbate's atoms vibrate harmonically on a rigid slab, with imaginary modes and those under 50 cm⁻¹ raised to that, which understates the entropy of what is loosely bound.", "°C": [200, 300, 400], "forward": {"rev-vdW-DF2_zero_point_change_to_the_top_eV": -0.02, "rev-vdW-DF2_prefactor_over_the_top_at_300_°C_per_s": "3.8e+12", "log10_rate_constant_per_s": {"rev-vdW-DF2": [10.9, 11.2, 11.4], "r²SCAN+rVV10": [10.6, 10.9, 11.2], "optB88-vdW": [10.7, 11.0, 11.3], "RPBE": [9.6, 10.2, 10.6], "range": [1.3, 1.0, 0.8], "range_without_RPBE": [0.3, 0.3, 0.2]}}, "backward": {"rev-vdW-DF2_zero_point_change_to_the_top_eV": -0.01, "rev-vdW-DF2_prefactor_over_the_top_at_300_°C_per_s": "3.7e+12", "log10_rate_constant_per_s": {"rev-vdW-DF2": [8.8, 9.5, 10.0], "r²SCAN+rVV10": [7.9, 8.8, 9.3], "optB88-vdW": [9.2, 9.8, 10.2], "RPBE": [8.6, 9.3, 9.8], "range": [1.3, 1.0, 0.9], "range_without_RPBE": [1.3, 1.0, 0.9]}}}, "in_rev-vdW-DF2": {"apart": {"SiCl2F*": "Si to 1 Ta", "Cl*": "Cl to 1 Si and 1 Ta", "SiClF*": "Si to 1 Si and 1 Ta"}, "along_the_path": {"before": {"eV_against_the_top_on_the_structures_mesh": -0.01, "parting_Si2–Cl4_Å": 2.36, "bonded": "Si to 1 Ta; Cl to 1 Si"}, "top": {"eV_against_the_top_on_the_structures_mesh": 0.0, "parting_Si2–Cl4_Å": 2.71, "bonded": "Si to 1 Si and 1 Ta; Cl to 1 Si"}, "after": {"eV_against_the_top_on_the_structures_mesh": -0.03, "parting_Si2–Cl4_Å": 3.2, "bonded": "Si to 1 Si and 1 Ta; Cl to 1 Si"}}, "at_the_top": {"bonds_to_the_slab_Å": {"Si2–Ta(s)": [2.54], "Si2–Si(s)": [2.8], "Cl4–Si(s)": [2.2]}, "own_bonds_Å": {"F1–Si2": 1.62, "Si2–Cl3": 2.07, "Si2–Cl4": 2.71}, "bader_charge_e": -0.81, "bader_charges_e": {"F1": -0.87, "Si2": 1.5, "Cl3": -0.73, "Cl4": -0.7}, "work_function_eV": {"clean": 4.94, "with_it": 5.17}, "d_band_centre_of_the_bonded_atoms_when_clean_eV": 0.61, "largest_move_of_a_slab_atom_Å": 0.11, "wavenumbers_cm-1": "63i 40 55 60 112 130 174 199 266 294 520 803", "structure_Å": "F1 0.00 0.00 1.84; Si2 1.24 -0.84 1.24; Cl3 1.86 -1.92 2.89; Cl4 2.70 1.36 1.82; Ta(s) 1.89 -1.17 -1.20; Si(s) -0.53 -2.30 -0.37; Si(s) 2.76 1.39 -0.38"}}, "run_times": ["a search for a fragment's poses with the learned potential PET-MAD (91 atoms): 405 s on 16 vCPUs (AMD EPYC).", "a search for a step's saddles with the learned potential PET-MAD (91 atoms): 708 s on 16 vCPUs (AMD EPYC).", "rev-vdW-DF2 search for a saddle and its ends in our DFT code, with the learned potential PET-MAD choosing the steps, 2 runs (91 atoms): 340 to 913 s each on 16 vCPUs (AMD EPYC).", "rev-vdW-DF2 relaxation of a slab in our DFT code (87 atoms): 36 s on 16 vCPUs (AMD EPYC).", "rev-vdW-DF2 single point on a slab in our DFT code, with a search for lower electronic states, 3 runs (87 to 91 atoms): 24 to 417 s each on 16 vCPUs (AMD EPYC).", "r²SCAN+rVV10 single point on a slab in our DFT code, with a search for lower electronic states, 2 runs (87 to 91 atoms): 109 to 232 s each on 16 vCPUs (AMD EPYC).", "optB88-vdW single point on a slab in our DFT code, with a search for lower electronic states, 2 runs (87 to 91 atoms): 45 to 91 s each on 16 vCPUs (AMD EPYC).", "RPBE single point on a slab in our DFT code, with a search for lower electronic states, 2 runs (87 to 91 atoms): 39 to 85 s each on 16 vCPUs (AMD EPYC).", "searches for saddles and their ends with a learned potential, and not DFT (91 atoms): 22 s on one shared H100.", "rev-vdW-DF2 force constants of an adsorbate by finite differences in our DFT code (91 atoms): 700 s on 16 vCPUs (AMD EPYC)."]}